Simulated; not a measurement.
{"material": "amorphous Si₀.₈Ti₀.₂O₂ on Ge", "family": "amorphous insulators on silicon, germanium and other cubic channels", "design": {"channel": "Ge", "host": "Si", "guest": "Ti", "share": 0.2, "nitrogen": 0}, "what": "one cell of amorphous Si₀.₈Ti₀.₂O₂", "formula": "Ti8O80Si32", "method": "Quenched from the melt with the learned potential PET-MAD, which also gave the vibrations, and relaxed with its cell in r²SCAN (our DFT code). The gap with vibrations is from one snapshot, so its difference from the gap at rest is noisy. A gap is at Γ. It passes over one filled level for every 20 anions, and up to as many empty ones that are spread over fewer than ten atoms. The optical permittivity is from r²SCAN in VASP.", "check_against_measurements": {"summary": "This method failed its check, against internal photoemission from one group on 12 channels and photoemission from seven groups on silicon. Between channels, a change in the insulator's conduction edge over the channel's valence edge was 0.68 eV off (root mean square), where 0.5 was allowed and predicting no change gives 0.70. A change of insulator was 0.69 eV off for electrons, against 0.64, and 0.87 for holes, against 0.92. Without silica, both were about twice as far off as predicting no change. Against internal photoemission, the conduction edges of insulators other than silica lay 0.5 eV too low on silicon, on average, and 0.5 eV too high on germanium. Barriers for holes were 0.7 eV too high on average, and Al₂O₃'s and HfO₂'s on silicon 0.9 to 2.3 eV too high. Nine of the alloy channels weren't compared, SiGe among them. The channel's gap, which the barrier for electrons subtracts, is unchecked, as are the density, the permittivity and the bonds.", "properties": {}}, "caveats": ["By our own rule, a cell is partly crystallised if its cations' strongest Bragg peak is over half a perfect crystal's. Glassy ones have 0.15 to 0.4 of it, and some lie between.", "The hybrid's gaps of these glasses can miss those of real films by about 2 eV either way. Silica's is 9.9 eV against a measured 8.9 (Afanas'ev and Stesmans, 2000)."], "quench_ps": 13.8, "partly_crystallised": false, "density_g_cm3": 2.37, "optical_permittivity_zz": 2.432, "gap_ev": {"r2scan": 4.71, "hse06": 6.052, "dielectric_dependent_pbe0": 8.572, "dielectric_dependent_pbe0_with_vibrations": 7.968}, "cations": {"Si": {"anions_around": 4.0, "median_bond_angstrom": 1.618}, "Ti": {"anions_around": 4.375, "median_bond_angstrom": 1.82}}, "largest_force_left_ev_angstrom": 0.025, "structure_from_learned_potential": {"lattice_angstrom": [[12.123, 0.0, 0.0], [0.0, 12.123, 0.0], [0.0, 0.0, 12.123]], "sites_fractional": [["O", 0.5775, 0.2181, 0.8374], ["Si", 0.3286, 0.9129, 0.226], ["O", 0.2939, 0.6464, 0.6889], ["O", 0.6706, 0.5239, 0.4511], ["Si", 0.787, 0.5965, 0.1947], ["O", 0.9691, 0.6647, 0.9455], ["Si", 0.5533, 0.345, 0.8661], ["O", 0.0187, 0.8182, 0.0873], ["O", 0.6565, 0.1026, 0.2795], ["Si", 0.7154, 0.895, 0.4975], ["O", 0.2364, 0.2914, 0.8728], ["O", 0.1619, 0.0098, 0.5972], ["O", 0.322, 0.5689, 0.0609], ["O", 0.1986, 0.147, 0.4401], ["O", 0.5262, 0.0078, 0.9918], ["O", 0.1129, 0.4426, 0.9714], ["O", 0.9342, 0.201, 0.1557], ["O", 0.4528, 0.6198, 0.8336], ["Si", 0.7945, 0.4838, 0.4203], ["Si", 0.8726, 0.6498, 0.8568], ["O", 0.7637, 0.9625, 0.8968], ["O", 0.7166, 0.1142, 0.7203], ["O", 0.0061, 0.0727, 0.3157], ["O", 0.2628, 0.7174, 0.8912], ["O", 0.544, 0.1736, 0.6211], ["Si", 0.7529, 0.4653, 0.986], ["Ti", 0.3843, 0.6837, 0.1345], ["O", 0.2117, 0.8751, 0.7505], ["Si", 0.6105, 0.2104, 0.2141], ["Si", 0.0591, 0.9258, 0.0214], ["O", 0.1878, 0.1982, 0.2152], ["Si", 0.2564, 0.8503, 0.8727], ["O", 0.3021, 0.622, 0.4706], ["Si", 0.7201, 0.8378, 0.9094], ["Si", 0.2493, 0.3151, 0.2053], ["O", 0.5257, 0.7328, 0.1104], ["O", 0.5675, 0.3044, 0.3], ["Si", 0.4401, 0.1701, 0.5396], ["O", 0.1596, 0.5084, 0.5826], ["Ti", 0.6216, 0.648, 0.5168], ["O", 0.9093, 0.0483, 0.7473], ["O", 0.9765, 0.9561, 0.9226], ["O", 0.8154, 0.3862, 0.6615], ["Ti", 0.4455, 0.9252, 0.4625], ["O", 0.5098, 0.6891, 0.4236], ["Ti", 0.1887, 0.5034, 0.0875], ["O", 0.6474, 0.3973, 0.9439], ["Si", 0.8223, 0.0775, 0.6501], ["O", 0.548, 0.4168, 0.7538], ["Si", 0.3324, 0.2761, 0.964], ["Si", 0.4444, 0.0838, 0.0652], ["O", 0.8185, 0.5144, 0.2943], ["O", 0.3387, 0.8895, 0.5619], ["O", 0.3342, 0.1424, 0.6158], ["O", 0.7059, 0.6969, 0.2295], ["Si", 0.1097, 0.3853, 0.6223], ["Si", 0.2234, 0.633, 0.5775], ["O", 0.8702, 0.5532, 0.5094], ["O", 0.9968, 0.3635, 0.5554], ["O", 0.5096, 0.1769, 0.1337], ["O", 0.0894, 0.4012, 0.7542], ["O", 0.8138, 0.3531, 0.4456], ["Si", 0.6452, 0.7806, 0.143], ["O", 0.1653, 0.2608, 0.6146], ["O", 0.7233, 0.7621, 0.5115], ["O", 0.4154, 0.88, 0.3229], ["O", 0.0484, 0.0237, 0.1121], ["O", 0.4388, 0.3482, 0.9317], ["O", 0.288, 0.333, 0.0771], ["O", 0.7083, 0.2512, 0.1327], ["Si", 0.7226, 0.9879, 0.26], ["Si", 0.999, 0.6882, 0.0737], ["Si", 0.5047, 0.9402, 0.8778], ["O", 0.8655, 0.1822, 0.5772], ["O", 0.1077, 0.6242, 0.112], ["O", 0.3034, 0.8089, 0.1463], ["O", 0.7234, 0.5278, 0.0994], ["O", 0.3602, 0.1477, 0.9823], ["O", 0.5926, 0.8392, 0.8679], ["O", 0.642, 0.9035, 0.1952], ["Si", 0.1725, 0.4092, 0.8573], ["Si", 0.5878, 0.1306, 0.738], ["O", 0.7926, 0.9683, 0.5795], ["Si", 0.2158, 0.8826, 0.6172], ["Ti", 0.8304, 0.5367, 0.6516], ["O", 0.5844, 0.9169, 0.5175], ["O", 0.5022, 0.5982, 0.6087], ["O", 0.6966, 0.6034, 0.6743], ["O", 0.3733, 0.6307, 0.2691], ["O", 0.4435, 0.0735, 0.4468], ["O", 0.7836, 0.5546, 0.8917], ["O", 0.5225, 0.0202, 0.773], ["O", 0.267, 0.5012, 0.8379], ["O", 0.8551, 0.3819, 0.0056], ["O", 0.1655, 0.7605, 0.5716], ["O", 0.8589, 0.1456, 0.9423], ["O", 0.1748, 0.425, 0.2178], ["Si", 0.2078, 0.1381, 0.573], ["Si", 0.4559, 0.3486, 0.3627], ["Si", 0.8771, 0.0307, 0.8764], ["Ti", 0.1551, 0.0903, 0.3124], ["O", 0.8353, 0.0098, 0.189], ["O", 0.438, 0.2876, 0.4792], ["O", 0.7231, 0.7891, 0.0335], ["O", 0.2186, 0.9583, 0.2862], ["O", 0.8996, 0.6481, 0.1502], ["O", 0.1792, 0.9078, 0.9658], ["O", 0.8008, 0.7606, 0.8367], ["Si", 0.953, 0.0739, 0.1937], ["Si", 0.8724, 0.3148, 0.5613], ["O", 0.9252, 0.609, 0.7412], ["O", 0.3759, 0.0115, 0.151], ["Si", 0.4091, 0.6039, 0.3939], ["Ti", 0.555, 0.5643, 0.7359], ["Si", 0.3197, 0.6208, 0.8165], ["Ti", 0.8354, 0.2426, 0.0546], ["O", 0.3807, 0.8958, 0.8823], ["O", 0.454, 0.478, 0.3901], ["O", 0.7547, 0.9332, 0.3759], ["O", 0.3538, 0.3162, 0.2849]]}, "structure_after_r2scan": {"lattice_angstrom": [[12.441, -0.293, 0.287], [-0.293, 11.56, -0.102], [0.287, -0.102, 12.495]], "sites_fractional": [["O", 0.56, 0.2156, 0.8211], ["Si", 0.3317, 0.9148, 0.2316], ["O", 0.3014, 0.6382, 0.6876], ["O", 0.6763, 0.5138, 0.4593], ["Si", 0.7766, 0.5915, 0.1928], ["O", 0.9592, 0.6461, 0.938], ["Si", 0.5574, 0.3444, 0.8685], ["O", 0.0058, 0.8194, 0.063], ["O", 0.6603, 0.1164, 0.2774], ["Si", 0.7133, 0.8986, 0.487], ["O", 0.2451, 0.2741, 0.8875], ["O", 0.1692, 0.9977, 0.5989], ["O", 0.3131, 0.577, 0.0644], ["O", 0.1876, 0.1443, 0.4439], ["O", 0.5302, 0.004, 0.9904], ["O", 0.1219, 0.4256, 0.9813], ["O", 0.9506, 0.2204, 0.1503], ["O", 0.4455, 0.634, 0.8286], ["Si", 0.7999, 0.4877, 0.418], ["Si", 0.8625, 0.6459, 0.8573], ["O", 0.7678, 0.9721, 0.9109], ["O", 0.6987, 0.0973, 0.7165], ["O", 0.0078, 0.0743, 0.3009], ["O", 0.2453, 0.7081, 0.8828], ["O", 0.5346, 0.1584, 0.6151], ["Si", 0.7464, 0.4599, 0.9888], ["Ti", 0.384, 0.6828, 0.1464], ["O", 0.2376, 0.8828, 0.7523], ["Si", 0.6234, 0.2224, 0.2063], ["Si", 0.0549, 0.9332, 0.0034], ["O", 0.2004, 0.1988, 0.2233], ["Si", 0.2585, 0.8483, 0.8734], ["O", 0.2989, 0.6088, 0.4774], ["Si", 0.7198, 0.8407, 0.9161], ["Si", 0.2624, 0.3232, 0.2093], ["O", 0.5243, 0.7324, 0.1186], ["O", 0.5754, 0.3228, 0.2852], ["Si", 0.4421, 0.1634, 0.5295], ["O", 0.1569, 0.4972, 0.6006], ["Ti", 0.6134, 0.6411, 0.5129], ["O", 0.893, 0.0525, 0.7439], ["O", 0.9829, 0.9669, 0.9052], ["O", 0.7913, 0.4023, 0.6456], ["Ti", 0.4512, 0.9029, 0.4578], ["O", 0.4979, 0.7058, 0.4378], ["Ti", 0.1811, 0.5064, 0.0927], ["O", 0.6536, 0.3694, 0.9493], ["Si", 0.8087, 0.0722, 0.6515], ["O", 0.5696, 0.4358, 0.7722], ["Si", 0.3405, 0.2743, 0.972], ["Si", 0.4569, 0.085, 0.0685], ["O", 0.8101, 0.5156, 0.2926], ["O", 0.3456, 0.877, 0.5611], ["O", 0.3299, 0.1557, 0.5995], ["O", 0.6978, 0.6943, 0.2281], ["Si", 0.1004, 0.3736, 0.6439], ["Si", 0.2261, 0.622, 0.5872], ["O", 0.8714, 0.5699, 0.5], ["O", 0.9861, 0.3641, 0.5884], ["O", 0.5313, 0.1842, 0.1239], ["O", 0.0941, 0.3807, 0.7745], ["O", 0.8324, 0.3558, 0.4428], ["Si", 0.6434, 0.7806, 0.1462], ["O", 0.1496, 0.2465, 0.6225], ["O", 0.7155, 0.7582, 0.4869], ["O", 0.4083, 0.8696, 0.3217], ["O", 0.045, 0.0325, 0.0958], ["O", 0.4434, 0.355, 0.9324], ["O", 0.3003, 0.3355, 0.0834], ["O", 0.7288, 0.2613, 0.1328], ["Si", 0.7274, 0.0004, 0.2592], ["Si", 0.9866, 0.6816, 0.0608], ["Si", 0.5043, 0.9293, 0.8824], ["O", 0.8466, 0.184, 0.58], ["O", 0.0896, 0.6219, 0.1041], ["O", 0.3045, 0.8083, 0.1492], ["O", 0.7116, 0.5148, 0.1045], ["O", 0.3721, 0.1437, 0.9936], ["O", 0.5987, 0.835, 0.8702], ["O", 0.6466, 0.9086, 0.2], ["Si", 0.1795, 0.3908, 0.8679], ["Si", 0.5732, 0.1186, 0.7289], ["O", 0.7905, 0.9586, 0.576], ["Si", 0.2276, 0.8758, 0.6237], ["Ti", 0.8163, 0.5585, 0.6372], ["O", 0.5871, 0.921, 0.5113], ["O", 0.5021, 0.5833, 0.6107], ["O", 0.6887, 0.6327, 0.6641], ["O", 0.3698, 0.6269, 0.2788], ["O", 0.4405, 0.0581, 0.4433], ["O", 0.763, 0.5576, 0.8972], ["O", 0.5086, 0.0034, 0.7736], ["O", 0.2731, 0.4875, 0.8374], ["O", 0.8605, 0.4001, 0.0008], ["O", 0.1683, 0.7493, 0.588], ["O", 0.8766, 0.1604, 0.9386], ["O", 0.1837, 0.4307, 0.2217], ["Si", 0.2056, 0.1334, 0.5705], ["Si", 0.4673, 0.3549, 0.3562], ["Si", 0.8809, 0.0385, 0.8733], ["Ti", 0.1526, 0.0897, 0.3156], ["O", 0.8379, 0.0247, 0.185], ["O", 0.4583, 0.2823, 0.4649], ["O", 0.7161, 0.7881, 0.035], ["O", 0.2204, 0.9582, 0.2863], ["O", 0.8857, 0.6471, 0.1396], ["O", 0.1764, 0.9131, 0.9563], ["O", 0.805, 0.7672, 0.8448], ["Si", 0.9595, 0.0858, 0.1842], ["Si", 0.8642, 0.3214, 0.5641], ["O", 0.9071, 0.6072, 0.739], ["O", 0.3926, 0.0169, 0.1634], ["Si", 0.4055, 0.6089, 0.3993], ["Ti", 0.554, 0.5827, 0.7373], ["Si", 0.3167, 0.6171, 0.8127], ["Ti", 0.8542, 0.2554, 0.0539], ["O", 0.3829, 0.8776, 0.9004], ["O", 0.4679, 0.4888, 0.3946], ["O", 0.7573, 0.9506, 0.3727], ["O", 0.3632, 0.33, 0.2851]]}, "run_times": ["r²SCAN and HSE06 on the channel's crystal in our DFT code (8 atoms): 44 s on 16 vCPUs (Intel Xeon).", "melt, quench and vibrations of the glass with PET-MAD, 6 runs (120 atoms): 1,881 to 2,859 s each on 4 vCPUs (AMD EPYC).", "r²SCAN relaxation of the glass in our DFT code, 6 runs (120 atoms): 203 to 392 s each on 16 vCPUs (AMD EPYC).", "levels of the glass in our DFT code, once with HSE06 and twice with dielectric-dependent PBE0, 6 runs (120 atoms): 291 to 526 s each on 16 vCPUs (AMD EPYC, Intel Xeon).", "melt and quench of the insulator on the channel with PET-MAD, 10 runs (239 atoms): 652 to 1,787 s each on 16 vCPUs (AMD EPYC, Intel Xeon).", "r²SCAN relaxation of the stack in our DFT code, 10 runs (239 atoms): 245 to 941 s each on 16 vCPUs (AMD EPYC, Intel Xeon)."]}